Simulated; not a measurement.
{"formula": "BaBiAlS4", "space_group": "P2_1/m", "property": "Seebeck coefficient against doping and temperature", "of": {"carriers": "electrons"}, "method": {"name": "Boltzmann equation at a constant relaxation time, on r²SCAN's bands with spin–orbit coupling and without rVV10", "program": "The DFT code and BoltzTraP2 26.3.1", "known_error": "In our only tests with gaps over 1 eV in r²SCAN, on three oxides and TiCoSb, whose gaps reach 2.2 eV, it fell short of all 14 measured coefficients, typically by a third. Our checks add no k-points between the lines that a note describes, so a value can occasionally be off by several times what they show, above all where many bands cross near an edge, as in a supercell."}, "notes": ["Each mass is that of one parabolic band with as many electrons and the same conductivity or Seebeck coefficient.", "The values without an axis are for grains of all orientations side by side. In so low a symmetry the axes are the conductivity's principal ones, which are found anew at each doping and temperature.", "While one sign of carrier conducts, the coefficient depends on how the relaxation time changes with energy, and not on its length. The second set of values has scattering in proportion to the density of states, which in doped crystals missed measurements by more, nearly always falling short, and sometimes had the wrong sign.", "The highest power factor is sought among the dopings of 10¹⁷ to 10²¹ per cm³ that give the coefficient the carriers' own sign, and leave the Fermi level within 0.5 eV of the gap.", "Doping only moves the Fermi level in the static crystal's bands, which is crude at 10²¹ per cm³. Phonon drag and polarons are left out, and whether the crystal can be so doped or so heated isn't calculated.", "The remaining notes are on the crystal's structure and ground state.", "Without spin–orbit coupling, the gap in r²SCAN+rVV10 of a compound of Pb, Bi or Po can be far wider than the real one, as it is in PbTe and Bi₂Te₃.", "With spin–orbit coupling a gap in r²SCAN+rVV10 is usually too narrow, so it needn't be nearer the real one than the gap without."], "values": {"net_doping_per_cm3": [1e+18, 1e+19, 1e+20, 1e+21], "seebeck_coefficient_microvolt_per_K": {"300 K": [-674, -477, -284, -106], "600 K": [-744, -546, -348, -152], "900 K": [-776, -578, -380, -182]}, "seebeck_coefficient_with_scattering_by_density_of_states_microvolt_per_K": {"300 K": [-578, -380, -192, -65], "600 K": [-709, -511, -316, -151], "900 K": [-779, -581, -385, -204]}, "seebeck_coefficient_by_axis_microvolt_per_K": {"best conducting": {"300 K": [-679, -481, -290, -118], "600 K": [-758, -560, -362, -168], "900 K": [-789, -591, -392, -194]}, "second": {"300 K": [-688, -490, -296, -110], "600 K": [-740, -542, -343, -140], "900 K": [-763, -564, -366, -164]}, "third": {"300 K": [-651, -453, -259, -72], "600 K": [-714, -515, -317, -119], "900 K": [-758, -560, -362, -168]}}, "conductivity_over_relaxation_time_1e18_per_ohm_m_s": {"300 K": [0.012, 0.12, 1.2, 9.1], "600 K": [0.0078, 0.078, 0.77, 6.5], "900 K": [0.0061, 0.061, 0.6, 5.4]}, "conductivity_over_relaxation_time_by_axis_1e18_per_ohm_m_s": {"best conducting": {"300 K": [0.018, 0.17, 1.7, 13], "600 K": [0.012, 0.12, 1.2, 11], "900 K": [0.01, 0.1, 1.0, 9.2]}, "second": {"300 K": [0.01, 0.1, 1.0, 8.4], "600 K": [0.0068, 0.068, 0.67, 5.7], "900 K": [0.0051, 0.051, 0.5, 4.4]}, "third": {"300 K": [0.0089, 0.089, 0.83, 5.3], "600 K": [0.0045, 0.045, 0.44, 3.2], "900 K": [0.0031, 0.031, 0.3, 2.5]}}, "undoped_seebeck_coefficient_microvolt_per_K": {"900 K": 443}, "undoped_seebeck_coefficient_with_scattering_by_density_of_states_microvolt_per_K": {"900 K": 595}, "undoped_seebeck_coefficient_by_axis_microvolt_per_K": {"best conducting": {"900 K": 601}, "second": {"900 K": 160}, "third": {"900 K": -164}}, "undoped_conductivity_over_relaxation_time_1e18_per_ohm_m_s": {"900 K": 0.00011}, "undoped_conductivity_over_relaxation_time_by_axis_1e18_per_ohm_m_s": {"best conducting": {"900 K": 0.00024}, "second": {"900 K": 6.7e-05}, "third": {"900 K": 3.2e-05}}, "undoped_carriers_of_each_sign_per_cm3": {"900 K": 5800000000000000.0}, "fermi_level_above_the_conduction_band_bottom_eV": {"300 K": [-0.13, -0.07, -0.01, 0.07], "600 K": [-0.34, -0.22, -0.1, 0.03], "900 K": [-0.56, -0.38, -0.2, 0.0]}, "conductivity_mass_in_electron_masses": {"300 K": [2.3, 2.3, 2.4, 3.1], "600 K": [3.6, 3.6, 3.7, 4.3], "900 K": [4.6, 4.6, 4.7, 5.2]}, "seebeck_mass_in_electron_masses": {"300 K": [4.1, 4.1, 4.2, 3.9], "600 K": [3.5, 3.5, 3.5, 3.1], "900 K": [3.0, 3.0, 3.0, 2.7]}, "highest_power_factor_over_relaxation_time_1e10_W_per_m_K2_s": {"300 K": 13, "600 K": 16, "900 K": 18}, "doping_at_that_power_factor_per_cm3": {"300 K": 4e+20, "600 K": 6e+20, "900 K": 9e+20}, "seebeck_coefficient_at_that_power_factor_microvolt_per_K": {"300 K": -171, "600 K": -191, "900 K": -192}, "gap_of_these_bands_eV": 1.87}, "structure": {"cell": {"a": 6.646, "b": 6.741, "c": 8.441, "beta": 108.15}, "sites": [["Ba", "2e", 0.2356, 0.25, 0.4417], ["Bi", "2e", 0.2744, 0.25, 0.9698], ["Al", "2e", 0.7321, 0.25, 0.8178], ["S", "2e", 0.9217, 0.25, 0.644], ["S", "2e", 0.9395, 0.25, 0.0824], ["S", "4f", 0.4943, 0.0055, 0.2277]], "relaxed_in": "r²SCAN+rVV10", "starting_structure": "a calculated one from the Alexandria database"}, "ground_state": {"method": "r²SCAN+rVV10", "program": "dft", "energy_above_hull_meV_per_atom": 58, "magnetic_order": "none"}, "notes_on_the_results": {"notes": ["The bands have a gap of 1.87 eV, against a gap of 2.29 eV without spin–orbit coupling.", "Within 0.3 eV of their bottom, the conduction bands have minima at a point near k = (0, 0.3, 0.5) (2 valleys) and at the zone-boundary point k = (0.5, 0, −0.5) (one valley, 0.08 eV higher). Here k is in the reciprocal axes of the conventional cell. Valleys with a barrier of under 15 meV between them count as one. Where two bands cross, the interpolation can make the crossing look like a valley.", "The sums count the calculated bands' states within 1.2 eV of the band edges, with BoltzTraP2's limit on the Fermi function's argument (fd._FD_XMAX) set to 60. For the second set, our script finds the mean squared velocity at each energy in bins of 0.005 meV, on up to eight randomly shifted k-meshes.", "BoltzTraP2 interpolated the bands from 3,456 k-points that symmetry leaves distinct, and misses further points near the edges by about 1 meV. The crystal's lattice planes lie up to 8.0 Å apart, so each k-point near a band edge was put on a line of 16 across the zone, at right angles to those planes. As a check, the sums were repeated with lines of half as many, and with a Fourier series that is smoother from one line to the next, each time with other random shifts. That changes the given tables of Seebeck coefficients and conductivities by 4% or less, with a coefficient's size taken as at least 86 μV/K and at most 500.", "The undoped values hang on the gap, and the coefficient above all on the assumption that electrons and holes have the same relaxation time. At 900 K they hold only for a perfect crystal, since a real one's defects can outnumber so few carriers. At 300 and 600 K so few carriers cross the gap that they aren't given."]}, "run_times": {"this_property": ["r²SCAN single point (14 atoms, 24 k-points): 10 s on 4 vCPUs (AMD EPYC).", "r²SCAN single point (14 atoms, 120 k-points): 9 s on 16 vCPUs (AMD EPYC).", "r²SCAN single point with band energies, 2 runs (14 atoms, 24 k-points): 7 s (bands at 47 k-points) and 12 s (bands at 85 k-points) on 16 vCPUs (AMD EPYC).", "r²SCAN single point with band energies (14 atoms, 24 k-points, bands at 34 k-points): 22 s on 4 vCPUs (AMD EPYC).", "r²SCAN+SOC single point with band energies, 4 runs (14 atoms, 24 k-points): from 15 s (bands at 5 k-points) to 2.0 min (bands at 189 k-points) on 16 vCPUs (Intel Xeon), summing to 4.2 min.", "r²SCAN+SOC single point with band energies, 13 runs (14 atoms, 24 k-points): from 86 s (bands at 236 k-points) to 4.6 min (bands at 235 k-points) on 16 vCPUs (Intel Xeon), summing to 34 min.", "BoltzTraP2, band interpolation and Boltzmann transport (14 atoms, 12 bands, 3,456 irreducible k-points): 3.0 min on 16 vCPUs (AMD EPYC).", "BoltzTraP2, band interpolation and Boltzmann transport, 2 runs (14 atoms, 12 bands): 61 s (1,736 irreducible k-points) and 83 s (3,456 irreducible k-points) on 4 vCPUs (AMD EPYC).", "BoltzTraP2, band interpolation and search for valleys (14 atoms, 12 bands, 401 irreducible k-points): 10 s on 4 vCPUs (Intel Xeon).", "Together these used 11 vCPU-hours."]}}